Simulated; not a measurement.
{"material": "amorphous Si₅₉Ge₃₀B₁₁ oxide", "family": "silicate glasses and oxynitrides", "design": {"base": "Si", "second": "B", "second_percent": 11, "third": "Ge", "third_percent": 30, "fourth": null, "fourth_percent": 0, "nitrogen": 0}, "nominal_atomic_percent": {"B": 3.74, "Ge": 10.19, "O": 66.04, "Si": 20.03}, "method": "The learned potential PET-MAD-S 1.6 cooled 6 melts of about 100 atoms (starting temperature 4400 to 4500 K) at 120 K/ps, with its pressure corrected to DFT's, to 45% of their starting temperature, and then to 300 K in a few ps. r²SCAN+rVV10 then relaxed each glass's atoms and volume at 0 K. Springs kept the hot anions from pairing. So fast a quench leaves more disorder than a real glass has, and the composition may really crystallise or unmix. VASP then calculated the cells in r²SCAN+rVV10 at one k-point, without spin. A cell counts as relaxed if no force is over 0.15 eV/Å. A learned potential proposes how the ions follow a strain or a field, and directions in which it slides are pinned. That can leave one cell's modulus a fifth too high. The moduli are Voigt's averages, an upper bound. Neighbours are counted within 1.32 times the cation's usual distance to its three nearest anions, and their means are over the cations. The mean bond length averages each kind of bond's median. The formation energy is from the elements' crystals and molecules, whose runs had their own cutoff and k-meshes, with no correction. The electrons' responses are plain r²SCAN's. The spectrum is of independent electrons on a finer mesh, with the empty bands raised by HSE06's shift. Tauc's line is fitted where α is 30,000 to 200,000 per cm, and no gap is given where it ends well below the cells' lowest transitions. The index is at 633 nm, from ε∞ in a finite field, with that spectrum's dispersion.", "check_against_measurements": {"summary": "Against measurements on dense films and bulk glasses of oxides and oxynitrides, this method's mean error, and its root-mean-square error in a change, were: density 1% low and 5% (45 cases); Young's modulus 18% low and 21% (29 cases); index 1% high and 3% (34 cases); dielectric constant κ 3% low and 37% (76 cases); Tauc gap 13% low and 23% (31 cases, and 1 with no value). Over amorphous materials of all sorts, they were 1% high and 2% for 50 bond lengths, and 1% high and 13% for 53 coordination numbers. No formation energy or thermal conductivity was compared.", "properties": {"density": {"bar": "met", "least_change_taken_as_resolved": "12%"}, "Young's modulus": {"bar": "missed, with an error in a change of 21% (23% among films), against a bar of 11% and 64% for predicting no change", "least_change_taken_as_resolved": "26%"}, "refractive index": {"bar": "missed, with an error in a change of 4.1% among films, against a bar of 3.5% and 19% for predicting no change", "least_change_taken_as_resolved": "7%"}, "dielectric constant κ": {"bar": "missed, with an error in a change of 37% (45% among films), against a bar of 15% and 90% for predicting no change", "least_change_taken_as_resolved": "57%"}, "Tauc gap": {"bar": "missed, with an error in a change of 23%, against a bar of 9% and 39% for predicting no change", "least_change_taken_as_resolved": "26%"}, "mean bond length": {"bar": "missed, with an error in a change of 2.7% among films, against a bar of 2% and 22% for predicting no change", "least_change_taken_as_resolved": "4%"}, "mean coordination number": {"bar": "missed, with an error in a change of 13% (15% among films), against a bar of 10% and 69% for predicting no change", "least_change_taken_as_resolved": "17%"}}}, "density_g_per_cm3": {"mean": 2.576, "standard_error": 0.063, "cells": 6}, "youngs_modulus_gpa": {"mean": 47.143, "standard_error": 2.033, "cells": 6}, "refractive_index": {"mean": 1.499, "standard_error": 0.019, "cells": 4}, "static_dielectric_constant": {"mean": 4.125, "standard_error": 0.139, "cells": 4}, "tauc_gap_ev": {"mean": 5.992, "standard_error": 0.216, "cells": 4}, "mean_coordination": {"mean": 3.887, "standard_error": 0.009, "cells": 6}, "mean_bond_length_angstrom": {"mean": 1.637, "standard_error": 0.002, "cells": 6}, "formation_energy_ev_per_atom": {"mean": -2.531, "standard_error": 0.002, "cells": 6}, "reuss_lower_bound_on_youngs_modulus_gpa": 40.137, "neighbours": {"B": {"O": {"number": 3.0, "median_distance_angstrom": 1.368}}, "Ge": {"O": {"number": 4.0, "median_distance_angstrom": 1.746}}, "O": {"B": {"number": 0.167, "median_distance_angstrom": 1.368}, "Ge": {"number": 0.618, "median_distance_angstrom": 1.746}, "Si": {"number": 1.213, "median_distance_angstrom": 1.619}}, "Si": {"O": {"number": 3.992, "median_distance_angstrom": 1.619}}}, "spectrum": {"note": "Near and below the gap it includes the defect states that so fast a quench leaves.", "photon_energy_ev": [5.0, 5.5, 6.0, 6.5, 7.0, 7.5, 8.0, 8.5, 9.0], "epsilon_2": [0.001, 0.01, 0.021, 0.08, 0.165, 0.403, 0.653, 0.771, 0.718]}, "notes_on_the_results": {"remarks": ["HSE06's highest filled and lowest empty levels at Γ, which may be a defect's, lie 6.27, 5.71, 5.04, 5.48 eV apart in the cells. It puts the six levels on each side of the gap 1.34 eV further apart, on average, than r²SCAN does.", "Tauc's line is fitted to the cells' mean r²SCAN spectrum of independent electrons, raised by that much, where α is 30,000 to 200,000 cm⁻¹. α first reaches 10,000 cm⁻¹ at 6.40 eV and 100,000 cm⁻¹ at 7.60 eV.", "The cells' own indices are 1.484, 1.522, 1.537, 1.452, and those cells' mean density is 2.570 g/cm³."]}, "run_times": ["melt and quench on the learned potential PET-MAD-S 1.6 (with VASP's single points, to correct its pressure), 6 runs (98 to 100 atoms): 6,222 to 13,178 s each on 4 vCPUs (AMD EPYC).", "r²SCAN+rVV10 relaxation in VASP, 6 runs (98 to 100 atoms): 395 to 1,220 s each on 16 vCPUs (AMD EPYC, Intel Xeon).", "r²SCAN response to a field in VASP, 4 runs (100 atoms): 1,898 to 2,149 s each on 16 vCPUs (AMD EPYC).", "r²SCAN response to a field in VASP (again, by damped steps, as the Born charges had missed their sum rule), 3 runs (100 atoms): 2,402 to 3,167 s each on 16 vCPUs (AMD EPYC).", "r²SCAN+rVV10 force constants in VASP, 4 runs (100 atoms): 999 to 1,543 s each on 16 vCPUs (AMD EPYC).", "r²SCAN+rVV10 elastic constants in VASP, 6 runs (98 to 100 atoms): 1,985 to 2,795 s each on 16 vCPUs (AMD EPYC).", "HSE06 levels in VASP, 4 runs (100 atoms): 169 to 328 s each on 16 vCPUs (AMD EPYC, Intel Xeon).", "r²SCAN optical spectrum in VASP, 4 runs (100 atoms): 737 to 1,221 s each on 16 vCPUs (AMD EPYC)."]}